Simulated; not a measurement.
{"formula": "CeCrP2N6", "space_group": "C2/c", "property": "electric field gradients and quadrupole couplings", "method": {"name": "r²SCAN", "program": "dft", "known_error": "In our tests on 74 crystals, none a known magnet or with a U, 83 quadrupole couplings lay typically 10% from the measured ones, but small ones can be far off, and in four salts with nearly degenerate d orbitals Fe's Mössbauer splittings were mostly 1.6 to 3 times too large."}, "notes": ["The gradients are for atoms at rest. Vzz is the tensor's principal value of largest size. A coupling is the size of eQVzz/h, for the isotope's tabulated quadrupole moment Q (Stone, IAEA, INDC(NDS)-0833, 2021). A site's number counts its element's sites in the structure's order.", "Spin–orbit coupling is left out, which can move the gradients at and beside Ce. In our tests it moved some heavy elements' by next to nothing, and Bi's in Bi₂Se₃ by over half.", "The gradients are those of the magnetic state, whose order, uneven filling of the orbitals or slight distortion can give a site a gradient or an asymmetry that the structure's symmetry forbids. Where it makes a site's atoms differ, the largest is given. An NQR line leaves out the hyperfine field of that order, which would split it.", "The remaining notes are on the crystal's structure and ground state.", "r²SCAN leaves the 4f electron of trivalent Ce at the Fermi level, which can make an insulator a metal. A partly filled 4f shell has several states in r²SCAN, and a calculation can end in one that is up to 0.1 eV per atom above the lowest.", "r²SCAN can give a metal moments that are too large, or that the real one lacks, and can choose the wrong order."], "caution": "Some of these results are doubtful; see the notes after them.", "structure": {"cell": {"a": 9.586, "b": 8.792, "c": 5.245, "beta": 106.21}, "sites": [["Ce", "4e", 0, 0.1956, 0.25], ["Cr", "4e", 0, 0.5938, 0.25], ["P", "8f", 0.2116, 0.0897, 0.7784], ["N", "8f", 0.1115, 0.4205, 0.131], ["N", "8f", 0.1376, 0.2521, 0.6862], ["N", "8f", 0.1469, 0.0183, 0.011]], "relaxed_in": "r²SCAN", "starting_structure": "a calculated one from the Alexandria database"}, "values": {"sites": {"Ce": {"Vzz_1e21_V_per_m2": null}, "Cr": {"Vzz_1e21_V_per_m2": -2.48, "asymmetry": 0.7, "isotope": "53Cr", "quadrupole_coupling_size_MHz": 8.99, "highest_NQR_line_MHz": 4.85}, "P": {"Vzz_1e21_V_per_m2": -3.91, "asymmetry": 0.34}, "N1": {"Vzz_1e21_V_per_m2": 2.72, "asymmetry": 0.32, "Vzz_axis": "at 14° to its shortest bond (to P)", "isotope": "14N", "quadrupole_coupling_size_MHz": 1.35, "highest_NQR_line_MHz": 1.12}, "N2": {"Vzz_1e21_V_per_m2": 2.62, "asymmetry": 0.46, "Vzz_axis": "at 18° to its shortest bond (to P)", "isotope": "14N", "quadrupole_coupling_size_MHz": 1.29, "highest_NQR_line_MHz": 1.12}, "N3": {"Vzz_1e21_V_per_m2": 5.06, "asymmetry": 0.24, "Vzz_axis": "at 22° to its shortest bond (to P)", "isotope": "14N", "quadrupole_coupling_size_MHz": 2.5, "highest_NQR_line_MHz": 2.03}}}, "ground_state": {"method": "r²SCAN", "program": "dft", "energy_above_hull_meV_per_atom": 79, "magnetic_order": "ferromagnetic"}, "notes_on_the_results": {"notes": ["In 10²¹ V/m², Vzz comes out as +23.4 (asymmetry 0.54) at Ce. That isn't given as a value, since the f shell may be partly filled, and this calculation can't be relied on for which of its orbitals are filled.", "By Löwdin's projections, N1's p orbital along the axis of Vzz holds 1.35 electrons, and the two across it 1.47 each on average; N2's p orbital along the axis of Vzz holds 1.35 electrons, and the two across it 1.47 each on average; N3's p orbital along the axis of Vzz holds 1.32 electrons, and the two across it 1.56 each on average. These counts move charge from anions to cations, so they compare only between sites with like neighbours, and to about 0.03 electron. In our tests such counts followed large changes of a gradient, but not always those of about 10%.", "At Cr and P, a coarser mesh of k-points may change the gradient by up to a quarter, or by 0.04 × 10²¹ V/m² where it is small."]}, "run_times": {"this_property": ["r²SCAN single point with electric field gradients, 2 runs (20 atoms, spin-polarised): 99 s (448 k-points) and 4.2 min (972 k-points) on 16 vCPUs (Intel Xeon).", "r²SCAN single point (20 atoms, 448 k-points, spin-polarised): 4.2 min on 16 vCPUs (Intel Xeon).", "Together these used 2.7 vCPU-hours."]}}